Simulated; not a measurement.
{"formula": "C3H10Cl2N2O4", "space_group": "P-1", "property": "orbital make-up of the electronic states", "method": {"name": "r²SCAN+rVV10, with Löwdin's projections of the states", "program": "our DFT code", "known_error": "In our tests on 61 crystals, our DFT code and VASP agreed within 0.05 eV on a centre and 1 point on a share nine times in ten, but another choice of orbitals often changes a share by 10 to 60% of itself, and typically moves a centre by 0.1 eV, or by 0.3 for an early metal's d and 0.7 for a metal's p."}, "notes": ["Our DFT code projects the states on free atoms' orbitals, made orthogonal by Löwdin's method, and our own script averages over energy, so counts and shares are approximate.", "A shell's centre is the mean energy of the middle 80% of its filled states, over all its element's atoms, and its marks are the means around their 10% and 90% points. Its count includes its share of the bonds, so a formally empty shell has one too.", "What a shell has below the lowest energy that is counted, as in the 2s bands of N, O and F, is left out, so its count can be short.", "Energies are from the valence-band top, and states are counted down to −12 eV. A shell may have gaps between its marks, so its centre is a mean and needn't be a level. Weight in a distant band can pull a mark far out, and the centre too.", "The shares of the highest filled and the lowest empty state are means over any states that are degenerate with them. Those within 0.3 eV can differ, since a flatter band nearby can outweigh that state.", "The rest of the states lies in shells that aren't named, such as most elements' outer s, or in no orbital, as between the atoms.", "The remaining notes are on the crystal's structure and ground state.", "In a crystal of molecules, the gap in r²SCAN+rVV10 was typically 35 to 45% narrower than by G₀W₀ in our tests."], "structure": {"cell": {"a": 5.922, "b": 7.376, "c": 9.241, "alpha": 93.21, "beta": 101.47, "gamma": 91.25}, "sites": [["C", "2i", 0.1418, 0.1159, 0.3108], ["C", "2i", 0.1462, 0.7522, 0.8843], ["C", "2i", 0.1989, 0.741, 0.6307], ["H", "2i", -0.0056, 0.5375, 0.2958], ["H", "2i", 0.0432, -0.0121, 0.2881], ["H", "2i", 0.1079, 0.7302, 0.5165], ["H", "2i", 0.2225, 0.1372, 0.4269], ["H", "2i", 0.2203, 0.4471, 0.2446], ["H", "2i", 0.2403, 0.8824, 0.9029], ["H", "2i", 0.2691, 0.1212, 0.2411], ["H", "2i", 0.2606, 0.6388, 0.9036], ["H", "2i", 0.2948, 0.8699, 0.6576], ["H", "2i", 0.3116, 0.6272, 0.6537], ["O", "2i", 0.2082, 0.2495, 0.6816], ["O", "2i", 0.4121, 0.7793, 0.3601], ["O", "2i", 0.4858, 0.1042, 0.8529], ["O", "2i", 0.484, 0.5776, 0.1662], ["N", "2i", 0.0206, 0.7334, 0.7249], ["N", "2i", 0.109, 0.4358, 0.3154], ["Cl", "2i", 0.0489, 0.2543, 0.9944], ["Cl", "2i", 0.4515, 0.2488, 0.7518]], "relaxed_in": "r²SCAN+rVV10", "starting_structure": "a measured one from the Crystallography Open Database"}, "values": {"filled_shells": {"C 2p": {"electrons_per_atom": 3.0, "centre_eV": -4.57, "lower_mark_eV": -7.4, "upper_mark_eV": -2.8}, "H 1s": {"electrons_per_atom": 0.6, "centre_eV": -5.23, "lower_mark_eV": -10.0, "upper_mark_eV": -2.9}, "O 2p": {"electrons_per_atom": 4.7, "centre_eV": -2.62, "lower_mark_eV": -7.3, "upper_mark_eV": -0.2}, "N 2p": {"electrons_per_atom": 3.3, "centre_eV": -4.74, "lower_mark_eV": -9.4, "upper_mark_eV": -0.3}, "Cl 3p": {"electrons_per_atom": 3.2, "centre_eV": -3.1, "lower_mark_eV": -7.3, "upper_mark_eV": -0.9}}, "shares_within_0.3_eV_of_the_valence_band_top_percent": {"O 2p": 77, "N 2p": 16, "Cl 3p": 2, "C 2p": 2, "H 1s": 1, "the rest": 2}, "shares_within_0.3_eV_of_the_conduction_band_bottom_percent": {"C 2p": 31, "Cl 3p": 29, "H 1s": 6, "N 2p": 2, "O 2p": 1, "the rest": 31}, "shares_of_the_highest_filled_state_percent": {"O 2p": 50, "N 2p": 36, "Cl 3p": 5, "C 2p": 4, "H 1s": 2, "the rest": 4}, "shares_of_the_lowest_empty_state_percent": {"C 2p": 24, "Cl 3p": 23, "H 1s": 11, "O 2p": 3, "N 2p": 2, "the rest": 37}}, "ground_state": {"method": "r²SCAN+rVV10", "program": "our DFT code", "energy_above_hull_meV_per_atom": 654, "magnetic_order": "none"}, "run_times": {"this_property": ["Our DFT code, r²SCAN+rVV10 single point with density of states (42 atoms, 60 k-points, 480-point k-mesh for the density of states): 74 s on 16 vCPUs (AMD EPYC)."]}}